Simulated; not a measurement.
{"formula": "CaPdCd2", "space_group": "Pnma", "property": "plasma frequency and Fermi velocity", "method": {"name": "r²SCAN", "program": "The DFT code and BoltzTraP2 26.3.1", "known_error": "In our tests on 28 metals, its plasma frequencies missed the measured ones by 13% in the median and were mostly too high, most of all in the magnets Fe and FeSn, at 1.7 and 2.6 times the measured."}, "notes": ["BoltzTraP2 interpolated the bands from 1740 irreducible k-points. The sums over the Fermi surface are at 300 K, without spin–orbit coupling. The plasma frequency is Drude's, unscreened. All electrons are taken to have one mean free path λ, which isn't calculated. Correlations that make electrons heavier are left out."], "structure": {"cell": {"a": 7.958, "b": 8.117, "c": 5.533}, "sites": [["Ca", "4c", 0.0344, 0.25, 0.1008], ["Pd", "4c", 0.3788, 0.25, 0.882], ["Cd", "8d", 0.1724, 0.0555, 0.5944]], "relaxed_in": "r²SCAN", "starting_structure": "a calculated one from the Materials Project"}, "values": {"plasma_frequency_eV": 4.18, "rms_fermi_velocity_1e5_m_per_s": 5.54, "resistivity_times_mean_free_path_1e-16_ohm_m2": 16.7, "lowest_plasma_frequency_eV": 3.75, "highest_plasma_frequency_eV": 4.54, "resistivity_times_mean_free_path_along_best_axis_1e-16_ohm_m2": 14.4, "resistivity_times_mean_free_path_along_worst_axis_1e-16_ohm_m2": 19.6}, "ground_state": {"method": "r²SCAN", "program": "dft", "energy_above_hull_meV_per_atom": 0, "magnetic_order": "none"}, "notes_on_the_results": {"notes": ["The plasma frequency is 4.54 eV along b, 4.22 along a and 3.75 along c, with a root mean square of 4.18. On their own k-mesh, these sums have 0.49 states per eV and atom at the Fermi level.", "The resistivity times λ is 14.4 × 10⁻¹⁶ Ω m² along b, 16.9 along a and 19.6 along c, with a harmonic mean of 16.7."]}, "run_times": {"this_property": ["r²SCAN single point with band energies, 7 runs (16 atoms, 128 k-points): from 61 s (bands at 48 k-points) to 2.1 min (bands at 320 k-points) on 4 vCPUs (Intel Xeon 6975P-C), summing to 11 min.", "r²SCAN single point with band energies (16 atoms, 128 k-points, bands at 702 k-points): 45 s on 16 vCPUs (AMD EPYC 9R45).", "r²SCAN single point with band energies, 2 runs (16 atoms, 128 k-points, bands at 870 k-points): 4 s each on one H100 GPU.", "BoltzTraP2, band interpolation and Boltzmann transport, 5 runs (16 atoms, 8 bands): from 4 s (48 irreducible k-points) to 16 s (1,740 irreducible k-points) on 4 vCPUs (Intel Xeon), summing to 35 s.", "Together these used 57 vCPU-minutes and 9 s of an H100."]}}